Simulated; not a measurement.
{"formula": "Ca2HfO4", "space_group": "Pbam", "property": "quasiparticle band gap", "method": {"name": "G₀W₀ from r²SCAN, without phonons or spin–orbit coupling, but for the values that name the coupling", "program": "dft", "known_error": "In our tests on 47 oxides of early transition metals, G₀W₀ from r²SCAN was nearly always too wide: by 0.3 eV on average against ten band gaps, and by 1.2 against 37 edges of absorption. With Ti, V or Cr that is probably partly because our basis is incomplete."}, "notes": ["For the gap with spin–orbit coupling, each band edge is moved as the coupling moves it in r²SCAN.", "Excitons absorb light below this gap: by some tens of meV in a covalent semiconductor, by up to several tenths of an eV in an oxide, and by 1 to 4 eV where molecular ions or separate groups, such as NO₂⁻ or VO₄³⁻, hold them.", "The DFT code gives the quasiparticle levels, and our own scripts extrapolate them in plane waves and k-points and interpolate them onto a denser mesh of k-points."], "caution": "The crystal's structure or ground state is in some doubt; see the notes after the results.", "structure": {"cell": {"a": 5.709, "b": 9.847, "c": 3.263}, "sites": [["Ca", "4g", 0.0668, 0.3195, 0], ["Hf", "2b", 0, 0, 0.5], ["O", "4g", 0.2278, 0.0444, 0], ["O", "4h", 0.1378, 0.8065, 0.5]], "relaxed_in": "r²SCAN", "starting_structure": "a calculated one from the Materials Project"}, "values": {"band_gap_eV": 6.27, "gap_type": "direct", "valence_top_at": "Γ", "conduction_bottom_at": "Γ", "least_direct_gap_eV": 6.27, "numerical_error_eV": 0.09, "quasiparticle_weight_at_valence_top": 0.78, "quasiparticle_weight_at_conduction_bottom": 0.84, "gap_between_the_same_states_in_r²SCAN_eV": 4.37, "gap_between_the_same_states_with_bare_exchange_eV": 14.2, "band_gap_with_spin_orbit_eV": 6.27, "least_direct_gap_with_spin_orbit_eV": 6.27}, "ground_state": {"method": "r²SCAN", "program": "dft", "energy_above_hull_meV_per_atom": 3, "band_gap_eV": 4.37, "band_gap_with_spin_orbit_eV": 4.36, "magnetic_order": "none"}, "notes_on_the_results": {"notes": ["On 30 k-points, with the screening and the empty bands cut off at 100 eV, G₀W₀'s gap is an unconverged 5.82 eV. Extrapolating the mesh, from 18 and 30 points, changes that by 0.00 eV. Extrapolating the basis, by runs with harder PAW files and cutoffs of up to 260 eV on a coarser mesh, and by a remainder that is fitted to higher cutoffs in small cells, changes it by +0.46 eV. The numerical error is about ±0.09 eV, mostly from the basis.", "Spin–orbit coupling changes r²SCAN's gap by under 0.02 eV.", "The remaining notes are on the crystal's structure and ground state.", "Learned potentials relaxed some other structures of this formula and put them higher, and DFT didn't calculate them, so one may still be lower."]}, "run_times": {"this_property": ["G₀W₀@r²SCAN quasiparticle energies with their ground state, 5 runs (14 atoms): from 17 s (6 k-points, 487 bands, 100 eV screening cutoff) to 58 s (30 k-points, 487 bands, 100 eV screening cutoff) on 4 vCPUs (AMD EPYC), summing to 3.2 min.", "G₀W₀@r²SCAN quasiparticle energies with their ground state (14 atoms, 6 k-points, 1,816 bands, 260 eV screening cutoff): 66 s on 16 vCPUs (AMD EPYC).", "r²SCAN single point with band energies (14 atoms, 60 k-points, bands at 16 k-points): 3 s on one H100 GPU.", "r²SCAN+SOC single point with band energies (14 atoms, 60 k-points, with a search for the band edges over many further k-points): 16 s on 16 vCPUs (Intel Xeon).", "Together these used 35 vCPU-minutes and 3 s of an H100."]}}